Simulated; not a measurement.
{"formula": "NH4Zn4(NH3)(PO4)3", "space_group": "P-1", "property": "surface energy and band edges", "of": {"face": "(0 1 -1)", "termination": "H (out of HZnPO), with H at 0.32 Å, N at 0.70 Å, H (out of H2O) at 0.84 Å, O at 1.12 Å, HO (out of H2O) at 1.57 Å, H at 1.80 Å, ZnPO (out of HZnPO) at 2.45 Å and NZn at 2.67 Å beneath it as cut"}, "method": {"name": "r²SCAN on a slab", "program": "dft"}, "notes": ["The cut isn't flat, but goes round some atoms.", "The cut breaks 4.6 Zn–O (1.91 to 1.94 Å) bonds per nm², besides 6.8 H···O (2.07 to 2.24 Å) hydrogen bonds, for the two new faces together.", "The slab is bare and stoichiometric. A learned potential (PET-OMat) chose its cut and starting positions, from which r²SCAN relaxed it, with its middle held.", "The remaining notes are on the crystal's structure and ground state.", "The gap in r²SCAN is typically 20 to 30% too narrow, by our tests."], "caution": "Some of these results are doubtful; see the notes after them.", "values": {"surface_energy_J_per_m2": null, "ionisation_energy_eV": null, "electron_affinity_eV": null}, "structure": {"cell": {"a": 5.18, "b": 7.979, "c": 15.908, "alpha": 94.11, "beta": 92.96, "gamma": 108.45}, "sites": [["Zn", "2i", 0.091, 0.4248, 0.1147], ["Zn", "2i", 0.1771, 1.0048, 0.892], ["Zn", "2i", 0.2145, 0.8348, 0.5401], ["Zn", "2i", 0.3852, 0.3643, 0.3702], ["P", "2i", 0.1788, 0.7581, 0.7267], ["P", "2i", 0.2141, 0.7974, 0.0516], ["P", "2i", 0.3696, 0.2421, 0.5621], ["O", "2i", 0.0164, 0.736, 0.6381], ["O", "2i", 0.0128, 0.6298, 0.081], ["O", "2i", 0.0333, 0.5966, 0.7727], ["O", "2i", 0.0637, 0.2096, 0.549], ["O", "2i", 0.15, 0.7939, 0.9539], ["O", "2i", 0.1769, 0.9632, 0.0967], ["O", "2i", 0.1804, 0.9338, 0.7732], ["O", "2i", 0.431, 0.0726, 0.585], ["O", "2i", 0.4725, 0.7654, 0.7123], ["O", "2i", 0.4884, 0.7087, 0.5221], ["O", "2i", 0.5014, 0.3859, 0.6337], ["O", "2i", 0.5087, 0.797, 0.0672], ["N", "2i", 0.171, 0.8496, 0.2783], ["N", "2i", 0.4551, 0.4005, 0.1104], ["H", "2i", 0.023, 0.9089, 0.2841], ["H", "2i", 0.0862, 0.7145, 0.2698], ["H", "2i", 0.2713, 0.8971, 0.2269], ["H", "2i", 0.3087, 0.8835, 0.3315], ["H", "2i", 0.3963, 0.4856, 0.9003], ["H", "2i", 0.4542, 0.3058, 0.0638], ["H", "2i", 0.4887, 0.6394, 0.834]], "relaxed_in": "r²SCAN", "starting_structure": "a calculated one from the Materials Project", "slab": {"atoms": 112, "thickness_A": 14.1, "surface_cell": {"a": 5.18, "b": 17.05, "gamma": 96.2}}}, "ground_state": {"method": "r²SCAN", "program": "dft", "energy_above_hull_meV_per_atom": 0, "magnetic_order": "none"}, "notes_on_the_results": {"notes": ["More than 3.5 Å below the face, neighbouring atoms move 0.5 Å against each other as the slab relaxes, so it may no longer be a piece of this crystal. So its figures are unreliable, and none is given as a value."], "on_the_method": {"known_error": "None applies, since it gives no value."}}, "run_times": {"this_property": ["The learned potential PET-OMat, first guess at the structure, which DFT may not use (56 atoms): 49 s on 4 vCPUs (AMD EPYC).", "The learned potential PET-OMat, screening and relaxations of candidate slabs, 4 runs: from 6.8 min (at most 128 atoms, 1 face) to 23 min (at most 128 atoms, 6 faces) on 16 vCPUs, summing to 62 min.", "r²SCAN relaxation in a fixed cell, 6 runs (cell with vacuum): from 57 s (168 atoms, 2 k-points, 12 steps) to 6.2 min (280 atoms, 2 k-points, 14 steps) on 16 vCPUs, summing to 16 min.", "r²SCAN single point, 10 runs: from 15 s (56 atoms, 36 k-points) to 3.4 min (168 atoms, 8 k-points, cell with vacuum) on 16 vCPUs, summing to 12 min.", "r²SCAN single point with band energies, 4 runs: from 6 s (56 atoms, 12 k-points, bands at 1 k-point) to 11 min (280 atoms, 6 k-points, bands at 17 k-points, cell with vacuum) on 16 vCPUs, summing to 15 min.", "HSE06 single point with band energies (56 atoms, 12 k-points, bands at 1 k-point): 29 s on 32 vCPUs (Intel Xeon).", "HSE06 single point (112 atoms, 3 k-points, cell with vacuum): 2.3 min on 16 vCPUs (Intel Xeon).", "Together these used 29 vCPU-hours.", "These runs were for 4 cuts of its faces together."]}}